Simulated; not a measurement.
{"formula": "PbTiO3", "space_group": "P4mm", "property": "relaxed structure and ground state", "method": {"name": "PBE+D3", "program": "dft", "in_general": "The crystal is relaxed with density functional theory in a plane-wave PAW code, using PBE+D3, with spin. That is PBE, a GGA functional, with the D3(BJ) correction for dispersion forces. DFT starts from a learned potential's guess (PET-MAD or PET-OMat) where that lies near the starting structure, and from the starting structure too where the guess goes far. A few collinear magnetic orders are tried wherever a moment survives, and the relaxation keeps the starting symmetry unless such an order lowers it. All this is at 0 K, for perfectly ordered crystals, without zero-point energy, spin–orbit coupling or a Hubbard U.", "caveats": ["Spin–orbit coupling, which is left out, may narrow this gap. In our tests on 186 insulators with lead, pooled over methods from PBE and r²SCAN to hybrids and G₀W₀, it took 0.3 eV off the gap in the median, and up to 1.4."]}, "values": {"volume_Å3_per_atom": 13.07, "density_g_per_cm3": 7.7, "formation_energy_eV_per_atom": -2.352, "band_gap_eV": 1.83, "least_direct_gap_eV": 2.6, "magnetic_order": "none"}, "structure": {"cell": {"a": 3.866, "c": 4.372}, "sites": [["Pb", "1a", 0, 0, 0], ["Ti", "1b", 0.5, 0.5, 0.4595], ["O", "1b", 0.5, 0.5, 0.8618], ["O", "2c", 0.5, 0, 0.3654]], "relaxed_in": "PBE+D3", "starting_structure": "a measured one from the Crystallography Open Database", "before_relaxation": {"space_group": "P4mm", "cell": {"a": 3.899, "c": 4.15}, "sites": [["Pb", "1a", 0, 0, 0], ["Ti", "1b", 0.5, 0.5, 0.4618], ["O", "1b", 0.5, 0.5, 0.887], ["O", "2c", 0.5, 0, 0.385]]}}, "measured": ["Measured at 298 K: a = 3.899 Å and c = 4.150 Å (Yoshiasa et al., Acta Crystallographica B, 2016; COD 2107521). The relaxed volume is 3.6% larger. In the measured cell, the relaxed fractional coordinates put every atom within 0.06 Å of its measured place."], "notes_on_the_results": {"notes": ["Relaxed PbTiO₃: space group P4mm, 5 atoms in the primitive cell, 13.07 Å³ per atom, 7.70 g/cm³", "Neighbours: Pb has 8 O (4 at 2.51 and 4 at 2.80 Å). Ti has 5 O (1 at 1.76 and 4 at 1.98 Å) [TiO₅ square pyramid; 1 more O at 2.61 Å]. O1 has 1 Ti at 1.76 Å and 4 Pb at 2.80 Å. O2 has 2 Ti at 1.98 Å (156° apart) and 2 Pb at 2.51 Å. The shortest Pb–Ti distance is 3.39 Å, Pb–Pb 3.87 Å and Ti–Ti 3.87 Å.", "Formation energy: −2.352 eV per atom, from fcc Pb (space group Fm-3m), ω-Ti (space group P6/mmm; PBE+D3 puts this form 15 meV per atom lower than hcp Ti) and O₂ molecules.", "Magnetism: no moments survive from a start with parallel spins.", "Band gap (PBE+D3): 1.83 eV, indirect, from X to Z. The least direct gap is 2.60 eV, at a point near k = (0.04, 0, 0.5). Spin–orbit coupling, which is left out, may narrow this gap. In our tests on 186 insulators with lead, pooled over methods from PBE and r²SCAN to hybrids and G₀W₀, it took 0.3 eV off the gap in the median, and up to 1.4. Here k is in the reciprocal axes of the conventional cell."]}, "run_times": {"this_calculation": ["PBE+D3 single point, 2 runs (5 atoms): 4 s (588 k-points) and 7 s (150 k-points, spin-polarised) on 4 vCPUs.", "PBE+D3 relaxation (5 atoms, 150 k-points, 9 steps): 10 s on 4 vCPUs (Intel Xeon).", "PBE+D3 single point with band energies, 3 runs (5 atoms, 150 k-points): from 3 s (bands at 8 k-points) to 6 s (bands at 91 k-points) on 4 vCPUs (AMD EPYC), summing to 13 s.", "s-dftd3, D3 dispersion energies at several volumes (5 atoms): 1 s on 4 vCPUs (AMD EPYC).", "Together these used 2.3 vCPU-minutes."]}}